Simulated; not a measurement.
{"title": "Infrared bands before and after a step. Ge₂H₆(g) → Ge₂H₅* + H*, at the two atoms of one dimer (bare Ge and bare Ge) on otherwise H-covered Si(001)-2×1", "sort": "dissociative adsorption", "process": "epitaxy on Si from the vapour, or its doping, pretreatment or contamination", "equation": "Ge₂H₆(g) → Ge₂H₅* + H*", "surface": "H-covered Si(001)-2×1: rows of dimers, eight to a cell. Each dangling bond bears H, except at the reacting site. The site is the two atoms of one dimer (Ge and Ge), which are bare. What it costs to uncover a site isn't counted. In the equation, * marks a group on the surface.", "molecules": ["digermane"], "series": [{"series": "dissociative adsorption, as the reaction changes (crystal: Si; face: (001)-2×1; cover of the other sites: H; at the two atoms of one dimer (bare Ge and bare Ge))", "what_changes": "the reaction", "here": "Ge₂H₆(g) → Ge₂H₅* + H*"}, {"series": "dissociative adsorption, as the site's atoms change (reaction: Ge₂H₆(g) → Ge₂H₅* + H*; crystal: Si; face: (001)-2×1; cover of the other sites: H; site: the two atoms of one dimer)", "what_changes": "the site's atoms", "here": "at the two atoms of one dimer (bare Ge and bare Ge)"}, {"series": "dissociative adsorption, as the cover of the other sites changes (reaction: Ge₂H₆(g) → Ge₂H₅* + H*; crystal: Si; face: (001)-2×1; at the two atoms of one dimer (bare Ge and bare Ge))", "what_changes": "the cover of the other sites", "here": "H"}], "method": {"structures": "The slab has 7 atomic layers, and was built at the bulk's r²SCAN+rVV10 lattice constants. Its lowest two layers are held, as is the underside's ending of H. The top's reconstruction and cover were chosen, and weren't tested against others. A learned potential (or in a few steps a rule) proposed the step's product, and r²SCAN+rVV10 in our DFT code relaxed it and the surface before the step. Lower forms may exist. The periodic cell is 15.37 by 15.37 Å at 90°, with about 10 Å of vacuum along z. For this record each method relaxed all but the 64 held atoms again, in that same cell, by our quasi-Newton optimiser on VASP's forces, to 0.015 eV/Å unless a doubt says otherwise.", "dft": "Plane-wave PAW DFT in VASP 6.6.1, with a cutoff of 520 eV, the single k-point (0.25, 0.25), Gaussian smearing of 0.02 eV, a dipole correction, and no spin unless a note says so. A value is r²SCAN+rVV10's unless it names another method.", "vibrations": "Each method's force constants are from central differences of its forces, at ±0.03 Å, or ±0.015 Å for an H on C, N, O, F or another H. Only the atoms whose positions are listed move: the added and the reacting groups, some other groups whose bond to H the step stretches, shortens or turns, and some of the atoms that hold them. The others are held in place, and atoms that a translation of the slab relates share their constants.", "bands": "A band gathers nearby modes with one assignment, and gives their summed intensity and their mean wavenumber, weighted by the intensities of r²SCAN+rVV10's modes. Another method's modes, and those with every moving H replaced by D, are matched by overlap, and left out where that is poor. Modes under 300 cm⁻¹ aren't given, nor the slab's own, nor most that are dark because like groups move out of phase. A band's coupling is the kinetic energy that the held neighbours would have as free masses, as a share of its own. It's stated from 4%, where the band is less sure, and the band is left out from 8%, or from 30% for a ligand's own motion. Some that are given still lie among the slab's own phonons, and would mix with them.", "assignments": "Our code makes the assignments, by each bond's share of the potential energy and the bends' kinetic energies. Shares are rough for bends, and for bonds in a ring or a bridge, so a name with a share under half is unsure too. “On” lists a group's bonded neighbours, and a dash says nothing of a bond's order. Symmetric and antisymmetric compare a bridge's bonds to like atoms, and otherwise the like bonds of the atom that is named first. A force constant is the Cartesian one between the bond's two atoms, along the bond, and not a valence one.", "intensities": "An intensity is the usual double-harmonic one, per mole of cells, for only the named directions of the field. The normal one is from the slope of the whole cell's dipole, so it includes the slab's screening, and is that for a field in the vacuum. That slope is found from the forces in fields of ±0.1 V/Å. The in-plane one sums both directions, from PBEsol's Born charges by perturbation theory, with no dipole correction. These are rough on so few k-points, and what their sum misses zero by is taken off the slab's own heavy atoms. ", "anharmonicity": "“With anharmonicity” is an estimate for stretches of H, which takes each bond as a Morse oscillator whose exponent is from DFT's forces at ±0.06 Å, with one exponent for all of a carbon's H. It's rough for hydrogen-bonded groups."}, "known_errors": ["Against 31 measured bands of groups on semiconductors, r²SCAN+rVV10's wavenumbers (with anharmonicity for stretches of H, and otherwise harmonic) are a median 0.6% off, or 12 cm⁻¹, with 12 too high. 30 are within 6%, and the worst is 7% off. Of 23 differences of 20 cm⁻¹ or more between like bands, 23 have the right sign, and their median error is 30%. That passed our marks, which were a median of 2.5%, nine in ten within 6%, four signs in five, and differences to 50%.", "Intensities weren't checked on surfaces. In 21 measured bands of 8 small gases, r²SCAN+rVV10's are a median 18% off, and lie between 0.7 and 1.6 times the measured ones, which are themselves unsure by 10 to 20%.", "On 10 structures, letting one more shell of atoms move moved the bands above 1200 cm⁻¹ by a median of under 0.1% (at most 0.9%), and moved or split the lower ones by a median 0.7% (at most 7.4%). The former's intensities of over 10 km/mol changed by a median of under 1% (at most 87%).", "On 10 structures, a cutoff of 800 eV with finer grids (or on a metal a finer k-mesh and semicore shells) moved the bands above 1200 cm⁻¹ by a median 0.4% (at most 0.9%), and moved or split the lower ones by a median 0.2% (at most 2.1%). The former's intensities of over 10 km/mol changed by a median 3% (at most 25%).", "Wavenumbers are unscaled, and are for this one structure at rest, with its periodic images moving in phase. Overtones, Fermi resonances, line widths, temperature, other conformers and sites, and coupling to groups that are held are all left out."], "after_the_step": {"moving_atoms": "Ge₄H₆", "modes_given": "17 of 30", "bands": [{"assignment": "antisymmetric Ge–H stretch of GeH₃ on Ge", "at": "Ge159", "modes": 2, "harmonic_per_cm": {"r²SCAN+rVV10": 2152, "rev-vdW-DF2": 2072, "PBEsol": 2089}, "range_per_cm": [2146, 2155], "by_field_per_cm": {"normal": 2147, "in_plane": 2154}, "with_anharmonicity_per_cm": 2075, "harmonic_with_D_per_cm": 1534, "normal_intensity_km_per_mol": {"r²SCAN+rVV10": 85, "rev-vdW-DF2": 78, "PBEsol": 65}, "in_plane_intensity_km_per_mol": {"PBEsol": 220}, "bond_Å": {"r²SCAN+rVV10": 1.528, "rev-vdW-DF2": 1.54, "PBEsol": 1.536}, "force_constant_eV_per_Å2": 15.8}, {"assignment": "symmetric Ge–H stretch of GeH₃ on Ge", "at": "Ge159", "modes": 1, "harmonic_per_cm": {"r²SCAN+rVV10": 2126, "rev-vdW-DF2": 2040, "PBEsol": 2047}, "with_anharmonicity_per_cm": 2049, "harmonic_with_D_per_cm": 1507, "normal_intensity_km_per_mol": {"r²SCAN+rVV10": 0.2, "rev-vdW-DF2": 5.3, "PBEsol": 4.8}, "in_plane_intensity_km_per_mol": {"PBEsol": 110}, "bond_Å": {"r²SCAN+rVV10": 1.528, "rev-vdW-DF2": 1.542, "PBEsol": 1.538}, "force_constant_eV_per_Å2": 15.7}, {"assignment": "antisymmetric Ge–H stretch of GeH₂ on two Ge", "at": "Ge160", "modes": 1, "harmonic_per_cm": {"r²SCAN+rVV10": 2121, "rev-vdW-DF2": 2038, "PBEsol": 2066}, "with_anharmonicity_per_cm": 2041, "harmonic_with_D_per_cm": 1512, "normal_intensity_km_per_mol": {"r²SCAN+rVV10": 9.3, "rev-vdW-DF2": 5.3, "PBEsol": 7.3}, "in_plane_intensity_km_per_mol": {"PBEsol": 61}, "bond_Å": {"r²SCAN+rVV10": 1.532, "rev-vdW-DF2": 1.546, "PBEsol": 1.54}, "force_constant_eV_per_Å2": 15.6}, {"assignment": "symmetric Ge–H stretch of GeH₂ on two Ge", "at": "Ge160", "modes": 1, "harmonic_per_cm": {"r²SCAN+rVV10": 2105, "rev-vdW-DF2": 2017, "PBEsol": 2045}, "with_anharmonicity_per_cm": 2025, "harmonic_with_D_per_cm": 1495, "normal_intensity_km_per_mol": {"r²SCAN+rVV10": 21, "rev-vdW-DF2": 19, "PBEsol": 15}, "in_plane_intensity_km_per_mol": {"PBEsol": 74}, "bond_Å": {"r²SCAN+rVV10": 1.533, "rev-vdW-DF2": 1.546, "PBEsol": 1.54}, "force_constant_eV_per_Å2": 15.6}, {"assignment": "Ge–H stretch of GeH on Ge and two Si", "at": "Ge11", "modes": 1, "harmonic_per_cm": {"r²SCAN+rVV10": 2069, "rev-vdW-DF2": 1976, "PBEsol": 2008}, "with_anharmonicity_per_cm": 1988, "harmonic_with_D_per_cm": 1473, "normal_intensity_km_per_mol": {"r²SCAN+rVV10": 18, "rev-vdW-DF2": 17, "PBEsol": 15}, "in_plane_intensity_km_per_mol": {"PBEsol": 30}, "bond_Å": {"r²SCAN+rVV10": 1.539, "rev-vdW-DF2": 1.554, "PBEsol": 1.547}, "force_constant_eV_per_Å2": 15.1}, {"assignment": "antisymmetric deformation of GeH₃ on Ge", "at": "Ge159", "modes": 2, "harmonic_per_cm": {"r²SCAN+rVV10": 876, "rev-vdW-DF2": 847, "PBEsol": 835}, "range_per_cm": [875, 882], "by_field_per_cm": {"normal": 880, "in_plane": 875}, "harmonic_with_D_per_cm": 623, "normal_intensity_km_per_mol": {"r²SCAN+rVV10": 15, "rev-vdW-DF2": 13, "PBEsol": 11}, "in_plane_intensity_km_per_mol": {"PBEsol": 47}}, {"assignment": "scissor of GeH₂ on two Ge", "at": "Ge160", "modes": 1, "harmonic_per_cm": {"r²SCAN+rVV10": 859, "rev-vdW-DF2": 828, "PBEsol": 822}, "harmonic_with_D_per_cm": 612, "normal_intensity_km_per_mol": {"r²SCAN+rVV10": 27, "rev-vdW-DF2": 26, "PBEsol": 25}, "in_plane_intensity_km_per_mol": {"PBEsol": 23}}, {"assignment": "umbrella of GeH₃ on Ge", "at": "Ge159", "modes": 1, "harmonic_per_cm": {"r²SCAN+rVV10": 783, "rev-vdW-DF2": 758, "PBEsol": 746}, "harmonic_with_D_per_cm": 561, "normal_intensity_km_per_mol": {"r²SCAN+rVV10": 1.9, "rev-vdW-DF2": 1.6, "PBEsol": 1.5}, "in_plane_intensity_km_per_mol": {"PBEsol": 280}}, {"assignment": "twist of GeH₂ on two Ge", "at": "Ge160", "share_percent": 69, "modes": 1, "harmonic_per_cm": {"r²SCAN+rVV10": 626, "rev-vdW-DF2": 601, "PBEsol": 596}, "harmonic_with_D_per_cm": 448, "normal_intensity_km_per_mol": {"r²SCAN+rVV10": 11, "rev-vdW-DF2": 8.9, "PBEsol": 4.0}, "in_plane_intensity_km_per_mol": {"PBEsol": 9.3}}, {"assignment": "wag of GeH₂ on two Ge", "at": "Ge160", "share_percent": 74, "modes": 1, "harmonic_per_cm": {"r²SCAN+rVV10": 607, "rev-vdW-DF2": 582, "PBEsol": 577}, "harmonic_with_D_per_cm": 438, "normal_intensity_km_per_mol": {"r²SCAN+rVV10": 34, "rev-vdW-DF2": 37, "PBEsol": 36}, "in_plane_intensity_km_per_mol": {"PBEsol": 360}}, {"assignment": "bend of GeH on Ge and two Si", "at": "Ge11", "modes": 2, "harmonic_per_cm": {"r²SCAN+rVV10": 566, "rev-vdW-DF2": 538, "PBEsol": 540}, "range_per_cm": [557, 571], "harmonic_with_D_per_cm": 404, "normal_intensity_km_per_mol": {"r²SCAN+rVV10": 0.9, "rev-vdW-DF2": 0.8, "PBEsol": 0.5}, "in_plane_intensity_km_per_mol": {"PBEsol": 650}}, {"assignment": "rock of GeH₃ on Ge", "at": "Ge159", "share_percent": 79, "modes": 2, "harmonic_per_cm": {"r²SCAN+rVV10": 456, "rev-vdW-DF2": 441, "PBEsol": 436}, "range_per_cm": [448, 471], "by_field_per_cm": {"normal": 471, "in_plane": 453}, "harmonic_with_D_per_cm": 335, "normal_intensity_km_per_mol": {"r²SCAN+rVV10": 7.5, "rev-vdW-DF2": 7.1, "PBEsol": 6.6}, "in_plane_intensity_km_per_mol": {"PBEsol": 33}}, {"assignment": "rock of GeH₂ on two Ge", "at": "Ge160", "share_percent": 76, "mixed_with": "rock of GeH₃ on Ge (20%)", "modes": 1, "harmonic_per_cm": {"r²SCAN+rVV10": 311, "rev-vdW-DF2": 304, "PBEsol": 304}, "harmonic_with_D_per_cm": 236, "normal_intensity_km_per_mol": {"r²SCAN+rVV10": 1.0, "rev-vdW-DF2": 1.0, "PBEsol": 0.8}, "in_plane_intensity_km_per_mol": {"PBEsol": 4.7}}], "agreement": "rev-vdW-DF2's wavenumbers lie a mean 3.8% below r²SCAN+rVV10's, and it agrees on the order of 18 of 18 pairs of bands 20 to 200 cm⁻¹ apart. PBEsol's wavenumbers lie a mean 3.8% below r²SCAN+rVV10's, and it agrees on the order of 18 of 18 pairs of bands 20 to 200 cm⁻¹ apart.", "positions_Å": "Ge11 8.36 7.68 13.77; Ge12 10.86 7.68 13.80; Ge159 13.24 9.43 16.46; Ge160 11.78 7.57 16.05; H161 7.80 7.68 15.21; H162 12.56 6.25 16.17; H163 10.64 7.53 17.07; H164 14.48 9.02 17.26; H165 13.70 9.98 15.10; H166 12.52 10.55 17.20"}, "difference_spectrum": {"about": "r²SCAN+rVV10's harmonic spectrum of the moving groups alone, after the step less before, for a field along the normal, with Gaussian lines 20 cm⁻¹ wide at half height. These are its largest peaks above 950 cm⁻¹ that come from the bands given, each as the km/mol of one line of the same height. A band that only shifts makes a loss beside a gain, though one of the two can be too low or too weak to be listed. Gases aren't included. Nor are any groups that were held, whose intensities can change by as much or more, as an adsorbate screens or turns them.", "peaks": [{"per_cm": 2147, "gain": 80, "mostly": "antisymmetric Ge–H stretch of GeH₃ on Ge"}, {"per_cm": 2106, "gain": 23, "mostly": "symmetric Ge–H stretch of GeH₂ on two Ge"}, {"per_cm": 2069, "gain": 18, "mostly": "Ge–H stretch of GeH on Ge and two Si"}]}, "notes": ["No bands were calculated before the step, where the reacting site has only bare atoms."], "run_times": ["r²SCAN+rVV10 relaxation in VASP, after a rough warm-up in PBEsol (166 atoms): 1,300 s on 32 vCPUs (AMD EPYC).", "r²SCAN+rVV10 force constants and dipole derivatives by finite differences in VASP, after a rough warm-up in PBEsol, 3 runs (166 atoms): 8,986 to 12,478 s each on 32 vCPUs (AMD EPYC, Intel Xeon).", "r²SCAN+rVV10 forces in two fields along the normal in VASP, after a rough warm-up in PBEsol (166 atoms): 1,061 s on 32 vCPUs (AMD EPYC).", "rev-vdW-DF2 relaxation in VASP, after a rough warm-up in PBEsol (166 atoms): 1,216 s on 16 vCPUs (AMD EPYC).", "rev-vdW-DF2 force constants and dipole derivatives by finite differences in VASP, after a rough warm-up in PBEsol, 2 runs (166 atoms): 8,933 to 23,804 s each on 16 vCPUs (AMD EPYC).", "rev-vdW-DF2 forces in two fields along the normal in VASP, after a rough warm-up in PBEsol (166 atoms): 1,119 s on 16 vCPUs (AMD EPYC).", "PBEsol relaxation in VASP, after a rough warm-up in PBEsol (166 atoms): 954 s on 16 vCPUs (AMD EPYC).", "PBEsol force constants and dipole derivatives by finite differences in VASP, after a rough warm-up in PBEsol, 2 runs (166 atoms): 5,391 to 9,424 s each on 16 vCPUs (AMD EPYC).", "PBEsol Born charges by perturbation theory in VASP, after a rough warm-up in PBEsol (166 atoms): 4,287 s on 16 vCPUs (AMD EPYC).", "PBEsol forces in two fields along the normal in VASP, after a rough warm-up in PBEsol (166 atoms): 879 s on 16 vCPUs (AMD EPYC)."]}